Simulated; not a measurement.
{"material": "amorphous Si₀.₆Ge₀.₄O₂ on monolayer MoSe₂", "family": "amorphous insulators on monolayer channels", "design": {"channel": "MoSe2", "host": "Si", "guest": "Ge", "share": 0.4, "nitrogen": 0}, "what": "one periodic stack of amorphous Si₀.₆Ge₀.₄O₂ and monolayer MoSe₂, with two interfaces", "formula": "Mo12Ge18H8O94Se24Si27", "method": "A stack is periodic, with one perfect trigonal prismatic sheet of 12 formula units between the two faces of a film of the insulator. The film was melted and quenched alone by the learned potential PET-MAD, with every mass set to 25 u, and four hydrogens on each face, which extra anions balance (two H₂O in an oxide). Restraints kept it within 21 Å, the anions apart, and each hydrogen on an anion near its face. That potential, with D3's dispersion, laid the sheet on the film and set the stack's height. Then r²SCAN+rVV10 relaxed its atoms for up to about eight steps at Γ, and r²SCAN at one other k-point lined up the sheet and the film's middle by the potentials at their atoms. The insulator's edges are medians over 6 cells of the glass alone, which PET-MAD quenched and r²SCAN relaxed. They are from PBE0 with 1/ε∞ of exact exchange, in one snapshot of PET-MAD's zero-point and 300 K vibrations. The sheet is cut from the 2H crystal, as r²SCAN+rVV10 relaxes that. Its edges are the free sheet's in HSE06, each moved as spin–orbit coupling moves r²SCAN's. The code is our DFT code, but for the crystal, the spin–orbit shifts and the glass's ε∞, which are VASP's. VASP is version 6.6.1, in our patched build r9 for the channel, and its unpatched build for the permittivity. Stacks and cells of the glass are tested by their structures, with limits of our own, and those that fail are left out of the means. A stack fails if its film flew apart in the melt, if its film is polarised, if it holds a molecule of N₂, or if it partly crystallised. A cell of the glass fails for either of the last two reasons, and also counts as partly crystallised if neighbouring cations' bond-order vectors q₆ overlap by over 0.5 on average. One with a bond between two anions is also run in r²SCAN on 2×2×2 k-points, and fails unless it has a gap of at least 0.5 eV there. Any that fail several tests are counted under only one. The method's own check against measurements was made without these tests. A film counts as polarised if its ions' formal charges, such as −2 for O, add up to a dipole of over 15 e Å, or if its potential varies by over 1 eV with depth. That potential is r²SCAN's at the atoms, less the bulk glass's, averaged over each of six layers 3 Å deep, and without the part that the two surfaces share in the median of this design's films.", "check_against_measurements": {"summary": "This method failed its check, against 20 barriers for holes by photoemission on MoS₂ and WS₂ of one or more layers. A change of insulator was 1.31 eV off (root mean square), where 0.5 was allowed and predicting no change gives 1.28. The values were 1.0 eV off, and the worst, one each of TiO₂ and ZnO, 2.5 eV. Three changes of channel on silica were 0.95 eV off, against 0.57. Six conduction edges by internal photoemission were from 0.4 eV too low to 1.4 eV too high. These figures are from before hydrogen was tethered to the anions in the melt. The channel's gap, which the barrier for electrons subtracts, is unchecked, as are the density, the permittivity and the bonds.", "properties": {}}, "caveats": ["A stack has a gap if r²SCAN gives it over 0.3 eV at its one k-point. The others are averaged in, and the mean is unsound if they are the majority.", "By our own rule, a cell is partly crystallised if its cations' strongest Bragg peak is over half a perfect crystal's. Glassy ones have 0.15 to 0.4 of it, and some lie between.", "The hybrid's gaps of these glasses can miss those of real films by about 2 eV either way. Silica's is 9.9 eV against a measured 8.9 (Afanas'ev and Stesmans, 2000).", "The quick quench leaves defects in some films, such as molecules of water, or silicon with under four anions."], "caution": "Some of these results are doubtful; see the notes after them.", "this_stack": {"electron_barrier_ev": 0.97, "hole_barrier_ev": 5.773, "r2scan_gap_at_one_k_point_ev": 1.658}, "mean_of_all_stacks": {"electron_barrier_ev": 1.373, "hole_barrier_ev": 5.37, "percent_with_a_gap": 100.0}, "stacks_in_the_mean": "5 of 16", "partly_crystallised": false, "strongest_bragg_peak_of_the_cations": 0.192, "closest_pair_across_without_hydrogen": {"atoms": "Se–Ge", "angstrom": 2.76}, "hydrogens_on_no_anion": 0, "oxygens_with_two_or_more_hydrogens": 0, "silicons_with_under_four_anions": 0, "quench_ps": 13.8, "structure_from_learned_potential": {"lattice_angstrom": [[11.46, 0.0, 0.0], [-5.73, 9.924, 0.0], [0.0, 0.0, 28.175]], "sites_fractional": [["Mo", 0.1541, 0.6576, 0.0528], ["Se", 0.8216, 0.3237, 0.9939], ["Se", 0.82, 0.324, 0.1115], ["Mo", 0.3203, 0.9908, 0.0532], ["Se", 0.9877, 0.6578, 0.994], ["Se", 0.9872, 0.6569, 0.1113], ["Mo", 0.1538, 0.1573, 0.0552], ["Se", 0.8226, 0.8261, 0.9934], ["Se", 0.8193, 0.8239, 0.1105], ["Mo", 0.321, 0.4916, 0.0537], ["Se", 0.9907, 0.1585, 0.9952], ["Se", 0.9847, 0.157, 0.1126], ["Mo", 0.4874, 0.8238, 0.0522], ["Se", 0.1543, 0.4906, 0.9944], ["Se", 0.1539, 0.4917, 0.1121], ["Mo", 0.488, 0.3247, 0.0536], ["Se", 0.1539, 0.9931, 0.9953], ["Se", 0.1534, 0.9884, 0.1127], ["Mo", 0.655, 0.6576, 0.0515], ["Se", 0.3189, 0.3229, 0.9967], ["Se", 0.3225, 0.3263, 0.1131], ["Mo", 0.8209, 0.9915, 0.0524], ["Se", 0.4863, 0.6564, 0.9934], ["Se", 0.4907, 0.6586, 0.1104], ["Mo", 0.6541, 0.1574, 0.0525], ["Se", 0.3202, 0.8247, 0.9941], ["Se", 0.3212, 0.824, 0.1113], ["Mo", 0.8209, 0.4907, 0.0525], ["Se", 0.4865, 0.1578, 0.9942], ["Se", 0.488, 0.1575, 0.112], ["Mo", 0.9873, 0.824, 0.053], ["Se", 0.6535, 0.489, 0.9935], ["Se", 0.6558, 0.4933, 0.1109], ["Mo", 0.9876, 0.3241, 0.0532], ["Se", 0.6545, 0.9912, 0.9934], ["Se", 0.653, 0.99, 0.1108], ["Si", 0.2665, 0.6802, 0.4838], ["O", 0.5437, 0.3346, 0.8463], ["O", 0.8417, 0.9323, 0.3648], ["O", 0.8652, 0.7775, 0.7902], ["O", 0.9639, 0.2938, 0.8192], ["O", 0.9095, 0.7786, 0.2135], ["O", 0.4208, 0.7283, 0.2061], ["Ge", 0.9594, 0.5193, 0.3501], ["O", 0.7833, 0.0596, 0.6433], ["O", 0.6325, 0.4359, 0.7566], ["Ge", 0.998, 0.4607, 0.434], ["O", 0.5364, 0.442, 0.6741], ["Ge", 0.7408, 0.6508, 0.2291], ["O", 0.6399, 0.784, 0.5008], ["O", 0.7928, 0.6819, 0.3952], ["O", 0.4627, 0.9111, 0.3604], ["O", 0.1682, 0.0063, 0.8146], ["O", 0.7584, 0.0612, 0.2166], ["O", 0.7929, 0.4736, 0.3341], ["O", 0.0581, 0.6108, 0.3007], ["O", 0.5001, 0.7675, 0.5758], ["O", 0.0234, 0.7776, 0.8581], ["Ge", 0.523, 0.7343, 0.6336], ["O", 0.8125, 0.0969, 0.3086], ["Si", 0.4647, 0.6114, 0.788], ["O", 0.0946, 0.2204, 0.5096], ["O", 0.5298, 0.3132, 0.5544], ["Si", 0.2085, 0.2376, 0.6234], ["O", 0.3587, 0.3351, 0.4955], ["O", 0.377, 0.6772, 0.8061], ["O", 0.3936, 0.5735, 0.6447], ["Ge", 0.7903, 0.935, 0.4963], ["O", 0.3916, 0.0185, 0.5588], ["O", 0.5452, 0.8366, 0.6824], ["Si", 0.2101, 0.033, 0.4118], ["Ge", 0.8089, 0.9257, 0.6537], ["O", 0.567, 0.5194, 0.3404], ["O", 0.086, 0.1618, 0.8576], ["O", 0.2031, 0.7836, 0.3621], ["O", 0.8108, 0.7099, 0.2946], ["O", 0.8479, 0.3076, 0.6615], ["O", 0.2467, 0.8247, 0.8142], ["O", 0.1166, 0.8634, 0.2865], ["O", 0.8441, 0.1412, 0.9097], ["O", 0.7722, 0.0645, 0.4708], ["O", 0.8195, 0.5474, 0.8328], ["Si", 0.3345, 0.8651, 0.3953], ["O", 0.771, 0.7186, 0.8786], ["Si", 0.2598, 0.8699, 0.5655], ["O", 0.6706, 0.4851, 0.2287], ["Si", 0.1767, 0.892, 0.8456], ["Ge", 0.6843, 0.4008, 0.8102], ["Ge", 0.546, 0.169, 0.5564], ["O", 0.9717, 0.5874, 0.4087], ["O", 0.0581, 0.576, 0.6694], ["O", 0.3709, 0.6347, 0.5026], ["Si", 0.8684, 0.2974, 0.7777], ["O", 0.8832, 0.0047, 0.5488], ["Si", 0.8695, 0.7057, 0.8405], ["O", 0.068, 0.1257, 0.7622], ["Si", 0.79, 0.2012, 0.4964], ["O", 0.514, 0.9488, 0.7705], ["Ge", 0.3939, 0.4588, 0.6854], ["Si", 0.9843, 0.1692, 0.5518], ["O", 0.7953, 0.4928, 0.6811], ["O", 0.4356, 0.2976, 0.271], ["O", 0.2416, 0.3133, 0.6747], ["Si", 0.7554, 0.7665, 0.7527], ["O", 0.3273, 0.3335, 0.5878], ["Si", 0.7306, 0.1183, 0.2656], ["Si", 0.912, 0.453, 0.6879], ["O", 0.2598, 0.9538, 0.8944], ["O", 0.5923, 0.0942, 0.6883], ["O", 0.0475, 0.1773, 0.3491], ["Ge", 0.1782, 0.7493, 0.6652], ["Si", 0.0958, 0.9404, 0.6267], ["O", 0.477, 0.5197, 0.8286], ["O", 0.1954, 0.093, 0.4621], ["O", 0.3236, 0.9896, 0.4171], ["Si", 0.9171, 0.0526, 0.3264], ["O", 0.3193, 0.8214, 0.2803], ["Ge", 0.7381, 0.5893, 0.3432], ["O", 0.1304, 0.5369, 0.4738], ["O", 0.7335, 0.6655, 0.7106], ["O", 0.6505, 0.7373, 0.2223], ["O", 0.3058, 0.8253, 0.7083], ["O", 0.7859, 0.277, 0.2592], ["Si", 0.473, 0.8924, 0.3039], ["O", 0.9338, 0.4301, 0.7438], ["Ge", 0.9261, 0.1562, 0.86], ["O", 0.2098, 0.098, 0.6313], ["Ge", 0.9665, 0.8499, 0.2699], ["O", 0.3324, 0.7675, 0.4363], ["O", 0.0956, 0.8424, 0.6686], ["Si", 0.1985, 0.2556, 0.3696], ["O", 0.5285, 0.7899, 0.2925], ["Ge", 0.4049, 0.8398, 0.8142], ["O", 0.6166, 0.7355, 0.7768], ["O", 0.5192, 0.5478, 0.5457], ["Si", 0.6746, 0.5045, 0.7049], ["O", 0.8598, 0.3286, 0.461], ["O", 0.4255, 0.5392, 0.2597], ["Si", 0.1743, 0.7684, 0.3062], ["Si", 0.4371, 0.3826, 0.5457], ["O", 0.7302, 0.2796, 0.8006], ["O", 0.6393, 0.1736, 0.5072], ["Si", 0.156, 0.1397, 0.8103], ["O", 0.3496, 0.3326, 0.8949], ["Si", 0.5038, 0.696, 0.2458], ["O", 0.6917, 0.7697, 0.632], ["O", 0.0663, 0.9071, 0.3944], ["O", 0.6484, 0.1745, 0.6027], ["O", 0.8203, 0.9178, 0.7229], ["O", 0.1947, 0.3036, 0.4239], ["O", 0.9559, 0.9399, 0.6339], ["Ge", 0.896, 0.0656, 0.7634], ["Ge", 0.4828, 0.9311, 0.7098], ["Ge", 0.4327, 0.4285, 0.3005], ["O", 0.8875, 0.2334, 0.5431], ["O", 0.4789, 0.909, 0.8694], ["O", 0.2574, 0.1521, 0.3725], ["Si", 0.2111, 0.2395, 0.4733], ["O", 0.3059, 0.268, 0.804], ["O", 0.2711, 0.7893, 0.6122], ["O", 0.8317, 0.0108, 0.8199], ["O", 0.0647, 0.2104, 0.602], ["O", 0.5702, 0.0358, 0.2793], ["Si", 0.5088, 0.6806, 0.531], ["Ge", 0.8972, 0.8538, 0.4047], ["O", 0.0052, 0.4046, 0.3743], ["O", 0.9655, 0.9966, 0.2807], ["Si", 0.418, 0.3632, 0.8431], ["O", 0.2381, 0.7737, 0.5204], ["O", 0.3966, 0.5207, 0.7415], ["O", 0.8392, 0.1699, 0.742], ["O", 0.1283, 0.8883, 0.5768], ["O", 0.2915, 0.3796, 0.3356], ["Si", 0.7183, 0.1594, 0.6499], ["O", 0.893, 0.8957, 0.463], ["H", 0.7286, 0.3161, 0.2572], ["H", 0.3547, 0.7481, 0.2192], ["H", 0.5124, 0.3443, 0.2492], ["H", 0.744, 0.9708, 0.2167], ["H", 0.5751, 0.9709, 0.8675], ["H", 0.7652, 0.7995, 0.8773], ["H", 0.3476, 0.9609, 0.8957], ["H", 0.252, 0.2803, 0.895]]}, "structure_after_r2scan": {"lattice_angstrom": [[11.46, 0.0, 0.0], [-5.73, 9.924, 0.0], [0.0, 0.0, 28.175]], "sites_fractional": [["Mo", 0.1043, 0.5768, 0.0548], ["Se", 0.772, 0.2448, 0.9961], ["Se", 0.7707, 0.2452, 0.1143], ["Mo", 0.2711, 0.9109, 0.0548], ["Se", 0.9379, 0.5783, 0.9961], ["Se", 0.9387, 0.5752, 0.1146], ["Mo", 0.1026, 0.0754, 0.0567], ["Se", 0.7719, 0.7449, 0.9981], ["Se", 0.7686, 0.7379, 0.1144], ["Mo", 0.2705, 0.4107, 0.0551], ["Se", 0.9373, 0.0759, 0.9974], ["Se", 0.938, 0.0787, 0.1157], ["Mo", 0.4386, 0.7441, 0.0551], ["Se", 0.1032, 0.4091, 0.996], ["Se", 0.1047, 0.4112, 0.1142], ["Mo", 0.4373, 0.2433, 0.0546], ["Se", 0.1024, 0.91, 0.9968], ["Se", 0.107, 0.9102, 0.115], ["Mo", 0.6012, 0.5738, 0.0551], ["Se", 0.2669, 0.2404, 0.9972], ["Se", 0.2719, 0.2447, 0.1144], ["Mo", 0.7712, 0.912, 0.0569], ["Se", 0.4372, 0.577, 0.9958], ["Se", 0.4365, 0.5765, 0.1141], ["Mo", 0.6052, 0.0781, 0.055], ["Se", 0.2717, 0.7442, 0.9958], ["Se", 0.2709, 0.7439, 0.1135], ["Mo", 0.7707, 0.411, 0.055], ["Se", 0.4387, 0.0773, 0.9959], ["Se", 0.4378, 0.0776, 0.1138], ["Mo", 0.9398, 0.7431, 0.0564], ["Se", 0.6037, 0.41, 0.9954], ["Se", 0.6022, 0.4078, 0.1137], ["Mo", 0.9373, 0.2436, 0.0556], ["Se", 0.607, 0.9114, 0.9965], ["Se", 0.6029, 0.9119, 0.1143], ["Si", 0.2793, 0.6993, 0.4822], ["O", 0.554, 0.3504, 0.8451], ["O", 0.8545, 0.9617, 0.367], ["O", 0.8786, 0.7901, 0.7882], ["O", 0.9636, 0.2969, 0.8183], ["O", 0.9291, 0.8212, 0.2126], ["O", 0.4342, 0.7538, 0.206], ["Ge", 0.9651, 0.5409, 0.3486], ["O", 0.7954, 0.0752, 0.6415], ["O", 0.6399, 0.4524, 0.7553], ["Ge", 0.0093, 0.4819, 0.4319], ["O", 0.5464, 0.4603, 0.673], ["Ge", 0.7574, 0.6913, 0.2109], ["O", 0.6542, 0.8029, 0.5018], ["O", 0.8007, 0.7046, 0.3971], ["O", 0.4727, 0.9337, 0.3599], ["O", 0.1773, 0.0209, 0.8118], ["O", 0.7696, 0.0917, 0.2157], ["O", 0.7996, 0.4981, 0.3343], ["O", 0.0656, 0.6335, 0.3], ["O", 0.5064, 0.7831, 0.575], ["O", 0.0389, 0.7928, 0.8556], ["Ge", 0.5324, 0.751, 0.6327], ["O", 0.8223, 0.1184, 0.3087], ["Si", 0.4789, 0.6302, 0.7877], ["O", 0.1068, 0.2425, 0.5087], ["O", 0.5398, 0.3308, 0.5552], ["Si", 0.2195, 0.2558, 0.6233], ["O", 0.3706, 0.3539, 0.4957], ["O", 0.3968, 0.7007, 0.8068], ["O", 0.4035, 0.5909, 0.6449], ["Ge", 0.8027, 0.9551, 0.4964], ["O", 0.4057, 0.0352, 0.5581], ["O", 0.558, 0.8551, 0.6811], ["Si", 0.2196, 0.0542, 0.4104], ["Ge", 0.8195, 0.94, 0.652], ["O", 0.5805, 0.5512, 0.34], ["O", 0.0845, 0.1656, 0.857], ["O", 0.2118, 0.8034, 0.3618], ["O", 0.8318, 0.744, 0.2986], ["O", 0.8624, 0.3242, 0.6597], ["O", 0.2696, 0.8496, 0.8158], ["O", 0.1287, 0.8873, 0.2858], ["O", 0.8232, 0.1237, 0.9047], ["O", 0.7799, 0.0827, 0.472], ["O", 0.834, 0.5606, 0.8281], ["Si", 0.3439, 0.8863, 0.3943], ["O", 0.7825, 0.7226, 0.8767], ["Si", 0.2737, 0.8865, 0.5654], ["O", 0.6955, 0.5286, 0.2213], ["Si", 0.1915, 0.9126, 0.8447], ["Ge", 0.6929, 0.4147, 0.8083], ["Ge", 0.5585, 0.188, 0.5565], ["O", 0.9805, 0.608, 0.4081], ["O", 0.0686, 0.5948, 0.6695], ["O", 0.385, 0.6541, 0.5002], ["Si", 0.8747, 0.3077, 0.7761], ["O", 0.8965, 0.026, 0.5486], ["Si", 0.8848, 0.7183, 0.8385], ["O", 0.0815, 0.1454, 0.761], ["Si", 0.8031, 0.2228, 0.496], ["O", 0.5313, 0.9673, 0.7703], ["Ge", 0.4048, 0.4769, 0.6858], ["Si", 0.9971, 0.1901, 0.5512], ["O", 0.8034, 0.5032, 0.6803], ["O", 0.4627, 0.3293, 0.2711], ["O", 0.253, 0.331, 0.6746], ["Si", 0.7701, 0.7821, 0.7509], ["O", 0.3383, 0.3519, 0.5878], ["Si", 0.7414, 0.1419, 0.266], ["Si", 0.9234, 0.4681, 0.6874], ["O", 0.2695, 0.9837, 0.8932], ["O", 0.6054, 0.1109, 0.6878], ["O", 0.0586, 0.2058, 0.3504], ["Ge", 0.1915, 0.7674, 0.6655], ["Si", 0.1074, 0.9567, 0.6259], ["O", 0.4911, 0.5369, 0.8275], ["O", 0.2057, 0.115, 0.4608], ["O", 0.333, 0.0109, 0.4163], ["Si", 0.9297, 0.0787, 0.3271], ["O", 0.3285, 0.8413, 0.2805], ["Ge", 0.7525, 0.6206, 0.3425], ["O", 0.1433, 0.5573, 0.4714], ["O", 0.7486, 0.6822, 0.7082], ["O", 0.6669, 0.7758, 0.2223], ["O", 0.3192, 0.8429, 0.7084], ["O", 0.7984, 0.302, 0.2648], ["Si", 0.4823, 0.9133, 0.3032], ["O", 0.944, 0.4428, 0.743], ["Ge", 0.9218, 0.1541, 0.8582], ["O", 0.2188, 0.1152, 0.6307], ["Ge", 0.9758, 0.874, 0.2712], ["O", 0.3446, 0.7908, 0.4357], ["O", 0.1104, 0.8619, 0.6682], ["Si", 0.2121, 0.2802, 0.3682], ["O", 0.537, 0.8097, 0.2934], ["Ge", 0.4278, 0.8643, 0.8166], ["O", 0.6297, 0.7503, 0.7735], ["O", 0.5297, 0.5661, 0.5461], ["Si", 0.6852, 0.5203, 0.7037], ["O", 0.8754, 0.3481, 0.4602], ["O", 0.4424, 0.5642, 0.2574], ["Si", 0.1831, 0.7907, 0.3055], ["Si", 0.448, 0.4009, 0.5458], ["O", 0.7348, 0.2913, 0.7968], ["O", 0.6544, 0.2004, 0.5073], ["Si", 0.1632, 0.1538, 0.8106], ["O", 0.3723, 0.3639, 0.8978], ["Si", 0.5177, 0.7223, 0.2453], ["O", 0.7004, 0.7853, 0.6298], ["O", 0.0762, 0.9277, 0.3937], ["O", 0.6594, 0.1903, 0.6026], ["O", 0.8351, 0.9328, 0.7201], ["O", 0.2129, 0.33, 0.4231], ["O", 0.9651, 0.9515, 0.6315], ["Ge", 0.9089, 0.0819, 0.7606], ["Ge", 0.4965, 0.9481, 0.7102], ["Ge", 0.4513, 0.4574, 0.2993], ["O", 0.9001, 0.2543, 0.5429], ["O", 0.5016, 0.936, 0.8708], ["O", 0.2668, 0.1731, 0.3712], ["Si", 0.2237, 0.2619, 0.4722], ["O", 0.3126, 0.2845, 0.8075], ["O", 0.2853, 0.808, 0.6126], ["O", 0.8366, 0.0159, 0.8147], ["O", 0.0765, 0.2298, 0.6016], ["O", 0.5804, 0.0561, 0.2787], ["Si", 0.52, 0.6987, 0.5303], ["Ge", 0.9073, 0.8763, 0.4043], ["O", 0.0131, 0.4265, 0.3723], ["O", 0.9843, 0.0254, 0.2834], ["Si", 0.43, 0.3822, 0.8447], ["O", 0.2513, 0.7891, 0.5207], ["O", 0.4043, 0.5376, 0.7417], ["O", 0.8489, 0.1837, 0.739], ["O", 0.1426, 0.9054, 0.5764], ["O", 0.3065, 0.4012, 0.3335], ["Si", 0.7315, 0.1754, 0.6496], ["O", 0.9072, 0.9203, 0.463], ["H", 0.7593, 0.346, 0.2471], ["H", 0.3594, 0.7628, 0.2168], ["H", 0.5339, 0.3739, 0.2473], ["H", 0.7453, 0.9988, 0.2117], ["H", 0.5997, 0.9853, 0.8731], ["H", 0.8079, 0.7986, 0.8973], ["H", 0.3539, 0.987, 0.8997], ["H", 0.278, 0.3018, 0.9032]]}, "definitions": "The barrier for holes is the channel's valence edge less the insulator's, and that for electrons is the insulator's conduction edge less the channel's. By our own rule, the glass's valence edge passes over one filled level for every 20 anions, which in oxides usually puts it 0.2 to 0.7 eV under the highest, and with nitrogen can put it further. Its conduction edge passes over up to as many empty levels that are spread over fewer than ten atoms.", "notes_on_the_results": {"caveats": ["The barriers rest on the dipoles of the film's faces, which the potential and the assumed amount of hydrogen set, and the standard errors leave that out. The potential feels no long-range field, and nothing keeps a film unpolarised. So a stack's barriers are for the film's middle, between faces whose own can differ by up to 1 eV in the stacks that count. An insulator that is grown on a sheet may meet it quite differently, and its screening of the sheet's gap isn't included."]}, "run_times": ["r²SCAN and HSE06 on the channel in our DFT code, 2 runs (3 to 12 atoms): 10 to 58 s each on 16 vCPUs (AMD EPYC).", "melt, quench and vibrations of the glass with PET-MAD, 6 runs (114 atoms): 1,279 to 2,424 s each on 4 vCPUs (AMD EPYC, Intel Xeon).", "r²SCAN relaxation of the glass in our DFT code, 6 runs (114 atoms): 92 to 279 s each on 16 vCPUs (AMD EPYC, Intel Xeon).", "levels of the glass in our DFT code, once with HSE06 and twice with dielectric-dependent PBE0, 6 runs (114 atoms): 265 to 495 s each on 16 vCPUs (AMD EPYC, Intel Xeon).", "melt and quench of the film with PET-MAD, 16 runs (147 atoms): 1,094 to 2,030 s each on 4 vCPUs (AMD EPYC, Intel Xeon).", "relaxation of the sheet on the film with PET-MAD and D3, 16 runs (183 atoms): 310 to 762 s each on 4 vCPUs (AMD EPYC, Intel Xeon).", "r²SCAN+rVV10 relaxation of the stack in our DFT code, 16 runs (183 atoms): 74 to 275 s each on 16 vCPUs (AMD EPYC)."]}